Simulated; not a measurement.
{"formula": "Ba2Au7Al12", "space_group": "P-6", "property": "optical response and colour of a metal", "method": {"name": "r²SCAN", "program": "dft", "known_error": "In our tests on 21 metals, its reflectance near 633 nm missed the measured one by 4 percentage points in the median, but by 19 to 28 in copper, TiN and AuAl₂, and in an earlier test by 38 in VN."}, "notes": ["The spectrum is that of independent particles, without local fields or spin–orbit coupling. The free electrons' damping isn't calculated, but taken as 0.1 eV. The transitions between bands are smeared by 0.1 eV, and their lifetimes, which would smooth peaks and dips, are left out.", "A reflectance is a flat surface's at normal incidence, and the colour is that of its mirror reflection in daylight. They and ε are means over polarisations. The film is free-standing and has that mean ε, and the sunlight is AM1.5G. The sphere is far smaller than the wavelength, and a value for a range is a mean over photon energy.", "r²SCAN puts the filled d bands of Au too high, so any transitions from them begin too low, in a true metal by some tenths of an eV.", "The lowest plasmon is taken as the first energy at which ε₁ rises through zero with an ε₂ under 2, or under 5 if that zero is sharp. The strongest peak of energy loss can lie far higher. Over 8 eV ε₁ often grazes zero, so the plasmon can be many eV wide, and another zero could have counted. Its energy hasn't been tested against measurement."], "structure": {"cell": {"a": 10.492, "c": 4.231}, "sites": [["Ba", "1a", 0, 0, 0], ["Ba", "1d", "1/3", "2/3", 0.5], ["Au", "1e", "2/3", "1/3", 0], ["Au", "3j", 0.0544, 0.4374, 0], ["Au", "3k", 0.2655, 0.2399, 0.5], ["Al", "3j", 0.1077, 0.7171, 0], ["Al", "3j", 0.3829, 0.1896, 0], ["Al", "3k", 0.0328, 0.2771, 0.5], ["Al", "3k", 0.5452, 0.4307, 0.5]], "relaxed_in": "r²SCAN", "starting_structure": "a calculated one from the Alexandria database"}, "values": {"unscreened_plasma_energy_of_free_electrons_eV": 3.55, "least_unscreened_plasma_energy_over_polarisations_eV": 2.65, "polarisation_of_plasmon_and_onset": "along c", "lowest_plasmon_eV": 13.12, "interband_onset_eV": null, "reflectance_percent": {"450 nm": 60, "550 nm": 60, "633 nm": 62, "650 nm": 63}, "permittivity_at_633_nm": {"ε1": -7.2, "ε2": 24}, "interband_ε2": {"0.5 eV": 94, "0.75 eV": 75, "1 eV": 64, "1.25 eV": 35, "1.5 eV": 25, "2 eV": 23, "3 eV": 15, "5 eV": 4.5}, "plasmonic_quality_−ε1/ε2_at_633_nm": 0.31, "colour_CIELAB": {"L*": 82, "a*": 1, "b*": 0, "C*": 1}, "sunlight_absorbed_by_an_opaque_piece_percent": 34, "daylight_through_a_10_nm_film_percent": 20, "width_of_hyperbolic_range_eV": 0.0, "absorption_of_a_small_sphere_in_water_um2_per_um3": {"400 to 700 nm": 14, "700 to 1350 nm": 4.0}, "mean_interband_ε2_from_800_to_2500_nm": 55}, "ground_state": {"method": "r²SCAN", "program": "dft", "energy_above_hull_meV_per_atom": 67, "magnetic_order": "none"}, "notes_on_the_results": {"notes": ["The free electrons' plasma energy is 3.55 eV (2.7 across c and 4.9 along c). The plasmon is given for light polarised along c, where the crystal conducts best. With the transitions between bands, the lowest plasmon lies at 13.12 eV, where that polarisation's ε₁ rises through zero and ε₂, with the free electrons' part, is 1.2.", "For light polarised along c, the ε₂ of the transitions between bands is already over 1 at 0.3 eV, the lowest energy that is looked at, so no onset is given. A clear window, in which it stays under 1 just above the plasmon, is looked for only where the plasmon lies under 5 eV.", "At 633 nm, depending on the polarisation, it reflects 64% across c and 59% along c, a contrast of 5 points.", "The absorption of a small sphere of it in water has no strong, clear peak between 0.5 and 5 eV, but rises to 115 μm² per μm³ by 5 eV. The sphere's plasmon needs ε₁ near −3.5 and a small ε₂."]}, "run_times": {"this_property": ["r²SCAN single point with independent-particle optics (21 atoms, 250 k-points, 226 bands, k·p interpolation between the k-points): 72 s on 16 vCPUs (AMD EPYC)."]}}